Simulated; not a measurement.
{"subject": "Segregation of S in place of Ni to the metastable form of the coincidence interface of Si-terminated NiSi2(111) with O-terminated α-quartz SiO2(0001)", "series": ["Guests in place of Ni at the metastable form of the coincidence interface of Si-terminated NiSi2(111) with O-terminated α-quartz SiO2(0001), in which the guest changes", "S in place of Ni at the interfaces of NiSi2 (fluorite), in which the other material or the faces that meet changes"], "method": "Plane-wave PAW r²SCAN, at a cutoff of 540 eV, with no spin–orbit coupling, zero-point energy or entropy. The periodic cell has 179 sites and one guest for every 0.88 nm² of the interface, 10.1 Å from its images. Its size is fixed, and its second interface, whose atoms are held, is 16.7 Å away across the NiSi2. The learned potential PET-MAD proposed forms at the interface from 40 starts. r²SCAN relaxed 7 of those forms, mostly the likeliest to be lowest. The perfect crystal, in a cell of 96 sites, was searched likewise. Throughout, the perfect crystal included, the guest replaces one Ni atom. It may prefer another sort of site, which isn't compared here. A guest beside a vacancy wasn't tried, and a large one may lie lower there. Nor was it tried on the sites of the SiO2 or inside that, where it may lie lower. Relaxations ran to 0.015 eV/Å, looser than the program's default, on 4 k-points with a Gaussian smearing of 0.25 eV. Each energy is a single point on 24 k-points, at a smearing of 0.15 eV, with a search for lower electronic states, extrapolated to no smearing. In those the program solves a few k-points and interpolates to the rest, which isn't its default, and the search's trials take a coarser mesh. The other cells' meshes are about as dense. The other methods are such single points on r²SCAN's lowest structures, scaled to their own volume of NiSi2: PBEsol (510 eV, lengths × 1.0007) and RPBE (510 eV, lengths × 1.0174). Neighbours are an element's atoms up to 1.25 times as far as its nearest. A segregation energy is a form's energy less that of the guest's lowest form in the perfect crystal, so a negative one means that the interface binds it. Whether the guest would dissolve or precipitate isn't tested.", "known_errors": "In our tests on 6 cases at interfaces, twice the area moved the lowest segregation energy by 0.04 eV on average (8% of the mean size, and at most 0.11 eV), and the change in the work of separation by 0.07 eV on average (8% of the mean size, and at most 0.18 eV). Harder searches on other potentials found a form over 0.05 eV lower, in the bulk or at the interface, in none of 20 random cases, and on the faces in 4 of 20. None of those tests had a compound wire or SiO2. ", "lab_check": "Too few measurements could be compared to pass or fail our segregation energies at interfaces. Against the only one, a loosely measured enthalpy at Al's interface with Al₂O₃, r²SCAN bound the guest too weakly, by 57% of the measured size.", "clean_interface": {"method": "r²SCAN", "surface_cells_of_wire_and_partner": [7, 4], "angle_between_their_shortest_lattice_vectors_deg": 19.1, "wire_strain_percent": 0, "partner_principal_strains_percent": [2.4, 2.4], "wire_thickness_A": 16.7, "partner_thickness_A": 10.9, "wire_atoms_in_a_full_layer": 21, "wire_atoms_added_at_the_interface": 6, "wires_outer_layers": [{"atoms": 27, "spacing_from_the_partners_first_layer_A": 3.19}], "pairs_across_the_interface": {"Ni-O": {"shortest_A": 3.21}, "Ni-Si": {"shortest_A": 3.96}, "Si-O": {"shortest_A": 1.61, "within_2.12_A": {"pairs_per_nm2": 9.1, "mean_A": 1.64}}, "Si-Si": {"shortest_A": 3.0}}, "a_layer_of_the_wire": "It has 3 planes, over which its values are means. The outermost plane is 1.78 Å from the partner's first layer.", "work_of_separation_J_m2": 5.47, "parted_face": "The faces keep the interface's own arrangement or number of atoms, so they aren't both perfect.", "work_of_adhesion_against_a_perfect_face_J_m2": 4.78, "work_of_parting_one_layer_within_the_wire_J_m2": 2.41, "bonds_that_the_partners_bare_face_formed_A": {"O-O": [1.45, 1.45]}, "partner": "Every layer of it has distorted, by 0.23 to 0.83 Å.", "found_by": "learned potentials' searches over translations and the number of the wire's formula units, with the lowest forms relaxed in r²SCAN. The orientation and termination were chosen, and the interface was kept sharp.", "antisites": "The clean interface already has Ni on a site of the crystal's Si (2.4 Å from the plane). Sites here are named by their atoms in the clean cell. So a guest or vacancy in such an atom's place is really on the other sublattice, and its binding includes that antisite's removal, while the other element in its place restores the crystal's order."}, "doubts": ["Some of these results are doubtful; see the notes after them."], "in_the_perfect_crystal": [{"form": "in place of Ni", "r²SCAN": {"site_without_the_guest": {"neighbours": "8 Si at a mean 2.33 Å", "Voronoi_volume_A3": 11.0}, "guest_off_that_site_A": 0.98, "guest_to_neighbours_A": {"Si": [2.23, 2.23, 2.23, 2.23]}, "guest_Voronoi_volume_A3": 14.2, "largest_move_of_the_host_A": 0.33, "guest_Bader_charge_e": -1.75}}], "at_the_interface": [{"form": "off its site, 0.7 Å from the plane, with one Ni site left empty 1.6 Å away", "such_places_per_nm2": 1.14, "r²SCAN": {"site_without_the_guest": {"neighbours": "5 Si at a mean 2.31 Å and 4 Ni at a mean 2.67 Å", "Voronoi_volume_A3": 13.1}, "guest_off_that_site_A": 1.64, "guest_to_neighbours_A": {"Si": [2.15], "Ni": [2.16, 2.46], "O": [2.81, 2.95, 3.08, 3.23]}, "guest_Voronoi_volume_A3": 18.4, "largest_move_of_the_host_A": 1.11, "guest_Bader_charge_e": -1.01, "segregation_energy_eV": -4.1}}, {"form": "in place of Ni, 1.8 Å from the plane (the roomiest site)", "such_places_per_nm2": 1.14, "r²SCAN": {"site_without_the_guest": {"neighbours": "4 Si at a mean 2.34 Å and 4 Ni at a mean 2.43 Å", "Voronoi_volume_A3": 13.3}, "guest_off_that_site_A": 0.65, "guest_to_neighbours_A": {"Si": [2.22, 2.62], "Ni": [2.3, 2.31, 2.73, 2.74], "O": [2.93, 3.28]}, "guest_Voronoi_volume_A3": 17.6, "largest_move_of_the_host_A": 0.95, "guest_Bader_charge_e": -0.94, "segregation_energy_eV": -4.01}}, {"form": "off its site, 1.2 Å from the plane, with one Ni site left empty 1.7 Å away", "such_places_per_nm2": 1.14, "r²SCAN": {"site_without_the_guest": {"neighbours": "6 Si at a mean 2.28 Å and 1 Ni at a mean 2.43 Å", "Voronoi_volume_A3": 13.1}, "guest_off_that_site_A": 1.69, "guest_to_neighbours_A": {"Ni": [2.22], "Si": [2.22, 2.42], "O": [2.91, 3.13]}, "guest_Voronoi_volume_A3": 20.5, "largest_move_of_the_host_A": 0.42, "guest_Bader_charge_e": -1.04, "segregation_energy_eV": -3.78}}, {"form": "off its site, 0.6 Å from the plane, with one Ni site left empty 2.9 Å away", "such_places_per_nm2": 1.14, "r²SCAN": {"site_without_the_guest": {"neighbours": "7 Si at a mean 2.32 Å and 1 Ni at a mean 2.58 Å", "Voronoi_volume_A3": 11.8}, "guest_off_that_site_A": 2.93, "guest_to_neighbours_A": {"Si": [2.16, 2.2], "O": [2.92, 3.0, 3.28, 3.3, 3.49]}, "guest_Voronoi_volume_A3": 19.6, "largest_move_of_the_host_A": 1.16, "guest_Bader_charge_e": -1.32, "segregation_energy_eV": -3.48}}, {"form": "off its site, 1.0 Å from the plane, with one Ni site left empty 1.9 Å away", "such_places_per_nm2": 1.14, "r²SCAN": {"site_without_the_guest": {"neighbours": "7 Si at a mean 2.30 Å", "Voronoi_volume_A3": 13.0}, "guest_off_that_site_A": 1.88, "guest_to_neighbours_A": {"Si": [2.23, 2.24, 2.78], "O": [3.04, 3.07, 3.32, 3.42, 3.47]}, "guest_Voronoi_volume_A3": 19.3, "largest_move_of_the_host_A": 0.22, "guest_Bader_charge_e": -1.23, "segregation_energy_eV": -3.41}}, {"form": "off its site, 0.9 Å from the plane, with one Ni site left empty 2.3 Å away", "such_places_per_nm2": 1.14, "r²SCAN": {"site_without_the_guest": {"neighbours": "7 Si at a mean 2.30 Å", "Voronoi_volume_A3": 12.3}, "guest_off_that_site_A": 2.27, "guest_to_neighbours_A": {"Si": [2.13, 2.26], "O": [2.88, 3.09, 3.29, 3.39]}, "guest_Voronoi_volume_A3": 20.1, "largest_move_of_the_host_A": 1.01, "guest_Bader_charge_e": -1.27, "segregation_energy_eV": -2.54}}], "lowest_form": {"segregation_energy_eV": {"r²SCAN": -4.1, "PBEsol": -3.58, "RPBE": -3.33}, "agreement": "The methods agree on the sign. In r²SCAN, PBEsol and RPBE the interface binds the guest. They span 0.77 eV, or 19% of the largest."}, "cohesion": {"method": "The cell is parted between its two materials by 13 Å of vacuum, with a dipole correction, and relaxed. The change in the work of separation is the guest's energy on the faces less that in its lowest form at the interface (Rice and Wang's measure), so a positive one strengthens it and a negative one embrittles it. This is ideal brittle parting, with no plasticity, and it matters only as far as the guest gathers there. r²SCAN relaxed 3 of the potential's forms on the faces. The two materials stay joined at the cell's second interface.", "lab_check": "This sort missed its lab check, of the sign of a guest's effect on adhesion. With the guest in the lowest form that counted on either face, r²SCAN (in some cases r²SCAN+rVV10) had the right sign in 12 of 13 cases where it lowers a measured adhesion, and in 6 of 11 where it raises one (3 of 11 before we found values on oxides' faces unsound, and stopped counting them). With the guest kept on the wire's face those were 9 of 13 and 9 of 11. Most of the measurements are loose, and a bare face can be far more reactive than a real one.", "doubts": ["The bare oxygen-rich face is far more reactive than a real one, and the lowest way of pairing its oxygens wasn't searched for.", "Some of these results are doubtful; see the notes after them."], "with_the_guest_on_the_face_of_the_wire": {"form": "0.3 Å beneath the outermost plane of the face of NiSi2, though open to the vacuum, with one Ni site left empty 2.0 Å away", "r²SCAN": {"site_without_the_guest": {"neighbours": "5 Si at a mean 2.29 Å and 4 Ni at a mean 2.61 Å"}, "guest_off_that_site_A": 1.99, "guest_to_neighbours_A": {"Si": [2.15], "Ni": [2.19, 2.34]}, "largest_move_of_the_host_A": 1.42, "guest_Bader_charge_e": -0.99, "change_in_work_function_eV": 0.12, "segregation_energy_eV": -5.78}, "change_in_work_of_separation_eV_per_guest": {"r²SCAN": -1.68, "PBEsol": -1.44, "RPBE": -1.69}, "at_this_coverage": {"r²SCAN": {"J_m2": -0.31, "percent_of_the_clean_work": -5.6}}, "agreement": "The methods agree on the sign. In r²SCAN, PBEsol and RPBE it lowers the work of this parting, which may not be the easiest. They span 0.25 eV, or 15% of the largest."}, "with_the_guest_on_the_face_of_the_other_material": "No value is given. That parting may be the easier one.", "notes_on_the_results": {"doubts": ["In r²SCAN, PBEsol and RPBE, on the faces, the cell without the guest is magnetic, and the guest can change its moments.", "The clean NiSi2 parts more easily within itself, so this isn't where the joint would break, and its own atoms may also gain by staying on the other face.", "So its faces are metastable, and the value of a guest that disturbs them is unsure by up to about 1.2 eV."]}}, "structure": {"about": "The lowest form at the interface, relaxed in r²SCAN, in Å, from the guest outwards. The interface is normal to z.", "cell": [[9.52, 3.298, 0.0], [-7.616, 6.596, 0.0], [-0.165, -0.34, 27.524]], "atoms": "S 0.00 0.00 0.00; Si -1.46 -1.47 0.57; Ni -0.89 -1.20 -1.56; Ni 1.14 0.03 -2.18; O 2.01 0.51 1.90; Si 1.23 2.21 -1.47; O 0.07 2.55 1.48; O -0.78 -2.52 1.58; Si -0.84 1.06 -2.84; Si 1.01 1.66 2.50; Si -1.09 2.97 0.37; O -2.79 -0.92 1.36; Si 3.15 0.27 0.74; Si 3.10 -1.03 -1.31; O 0.00 0.87 3.49; Ni -2.80 0.07 -2.28; Si -2.68 2.10 -1.24; Si 1.13 -2.20 -2.73; Ni -0.69 3.28 -1.92; Si 3.13 2.50 -0.08; O 1.48 -2.37 2.99; Si 0.22 -3.29 2.58; Ni -0.69 -3.50 -2.21; O -2.65 0.87 3.29; Si -3.66 0.09 2.30; Si 3.09 0.99 -2.94; Si -2.54 -2.20 -2.84; Si 1.11 -0.04 -4.44; Si -1.39 0.75 4.30; O 2.02 2.67 3.27; O 4.50 -0.19 1.53; O -4.41 1.21 1.38; Si -4.53 -1.16 -1.54; Ni 3.13 -3.25 -2.13; Si -2.69 -0.03 -4.50; O -1.45 -0.70 5.00; Si 1.15 4.31 -2.91; Si 2.67 -2.26 4.08; Ni -0.78 1.10 -5.24; O -0.58 -3.74 3.90; Si -0.75 3.24 -4.33; Ni 5.04 -0.04 -2.25; Si -4.60 1.16 -2.92; Si -0.75 -3.36 -4.46; O 4.09 -2.04 3.33; O 2.32 -1.05 5.10; O -4.81 -0.73 3.11; Ni 1.14 -2.23 -5.20; Si 5.16 -1.45 2.29; O -1.43 1.94 5.39; Si 3.41 2.62 4.11; Si -0.75 -1.12 -5.97; Si -5.93 1.29 0.76; Ni 3.03 1.02 -5.28; Si 5.04 -2.26 -2.78; O 3.37 1.34 5.07; O 5.60 -2.57 1.21; Si 3.05 -3.30 -4.40; Ni -2.64 -2.24 -5.27; Si 1.13 2.14 -6.04; O -0.07 4.20 4.98; Si -2.04 -1.76 6.07; Si 2.83 0.16 6.03; Si 4.98 -0.04 -4.49; O 2.81 -3.63 4.91; O -2.60 -3.11 5.38; Si 3.06 -1.18 -5.98; Ni -6.43 -0.07 -2.35; Si -6.35 2.17 -1.40; Ni 1.11 4.32 -5.28; Si -2.68 2.17 -6.02; Si -0.81 3.27 6.08; Ni -4.59 1.11 -5.29; Si 6.90 -1.07 -1.40; O 1.58 0.62 6.97; O 6.48 -0.94 3.05; O -6.88 1.95 1.88; O -0.82 -2.16 7.06; Ni 4.98 -2.26 -5.21; Si -4.57 -1.14 -5.99; O -3.31 -1.12 6.81; Si -0.79 1.08 -7.56; O 0.25 2.86 7.22; O -5.98 0.64 5.01; Si -6.47 -0.05 -4.57; Si 1.12 -2.24 -7.54; O 0.97 -4.14 6.72; O 4.06 -0.30 6.96; O -4.18 1.37 6.85; Si -5.40 1.86 5.90; Si 3.02 1.05 -7.58; Si 0.86 1.60 8.05; Si -2.67 -2.25 -7.57; Ni -0.77 -1.12 -8.29; Si 0.12 -3.27 7.77; Si 7.46 -0.92 4.33; Si -3.92 0.04 7.75; Ni 1.12 2.13 -8.39; Si 1.10 4.33 -7.59; O -0.37 0.91 8.83; Ni 3.03 -1.16 -8.32; Si -4.60 1.08 -7.59; Ni -2.69 2.17 -8.37; O 5.60 -2.45 6.69; O 1.18 -2.45 8.69; Si -6.51 2.18 -6.00; Si 6.85 -1.14 -6.02; Si 1.12 -0.07 -9.14; Si 4.91 -1.43 7.72; Si 4.94 -2.25 -7.55; O -2.87 0.21 8.96; Si -2.68 -0.04 -9.09; Ni -4.59 -1.14 -8.31; O 1.91 2.06 9.19; O -0.85 -4.31 8.56; O 3.88 -2.36 8.56; Si -0.79 -3.31 -9.10; Si -0.79 3.24 -9.16; O -5.38 -0.32 8.33; Si -1.61 0.69 9.83; Si 3.03 3.26 -9.10; Si 2.59 -2.51 9.49; Si 3.00 -3.34 -9.13; Si 4.92 -0.04 -9.10; Si -2.14 -3.97 9.50; O 6.03 -0.66 8.60; O -1.74 -2.53 10.10; Si 3.27 2.77 9.67; Si -0.80 -1.13 -10.65; Ni -6.52 2.17 -8.33; Ni 6.82 -1.15 -8.37; O 2.64 -1.30 10.56; Si 1.11 2.13 -10.72; O -2.17 1.98 10.65; O -1.14 -0.32 11.06; Si 3.01 -1.15 -10.68; Si -2.72 2.17 -10.71; Ni 1.10 -0.10 -11.47; O 4.20 1.83 10.62; Si -4.59 -1.14 -10.66; Ni -2.70 -0.04 -11.38; O -4.97 2.67 10.27; Si -1.22 -1.94 11.56; Ni -0.82 -3.31 -11.39; Ni -0.79 3.22 -11.48; Ni 3.04 3.26 -11.39; Ni 2.97 -3.33 -11.43; Si -0.81 1.00 -12.26; Ni 4.90 -0.03 -11.41; O -6.68 0.82 10.47; Si 3.00 1.07 -12.18; Si 0.95 1.85 12.42; Si 2.76 -1.45 12.20; Si 1.05 -2.28 -12.39; Si -2.85 1.97 12.18; Si -6.52 2.17 -10.67; Si -2.72 -2.22 -12.25; Si 6.80 -1.15 -10.71; O 7.09 -1.71 10.71; Si 1.14 4.39 -12.14; Si -5.94 1.96 11.42; Ni -0.99 0.70 13.03; Ni 0.80 -2.73 12.79; Si -4.59 1.07 -12.26; Si -4.85 -1.44 12.21; Si 4.89 -2.23 -12.21; Ni 2.78 0.70 13.14; Ni -2.93 -2.53 13.03; Si 0.87 -0.51 13.63; Ni 0.87 3.98 13.20; Ni -4.72 0.79 13.00; Si -1.05 2.90 13.66; Si -2.89 -0.38 13.73; Si 6.62 -1.50 12.28; Ni 4.68 -2.52 13.08; Si -1.04 -3.71 13.71; Si 2.87 2.96 13.70; Si 2.77 -3.63 13.69; Si 4.71 -0.34 13.64"}, "notes_on_the_results": {"doubts": ["The clean interface is only metastable. ", "A form that counts at the interface moves three or more of the host's atoms by over 0.6 Å in this narrow cell, so its energy may depend on the coverage. "]}, "run_times": ["relaxations with the learned potential PET-MAD, which propose the guest's sites, 3 runs (96 to 179 atoms): 116 to 1,384 s each on 16 vCPUs (AMD EPYC, Intel Xeon).", "r²SCAN relaxation, 18 runs (96 to 179 atoms): 122 to 2,871 s each on 8 vCPUs (AMD EPYC, Intel Xeon).", "r²SCAN single point, with a search for lower electronic states, in the DFT code, 2 runs (96 atoms): 524 to 1,458 s each on 8 vCPUs (AMD EPYC, Intel Xeon).", "PBEsol stresses of the perfect crystal, for its lattice, in the DFT code (3 atoms): 6 s on 16 vCPUs (AMD EPYC).", "PBEsol single point, with a search for lower electronic states, in the DFT code, 2 runs (96 atoms): 288 to 766 s each on 8 vCPUs (Intel Xeon).", "RPBE stresses of the perfect crystal, for its lattice, in the DFT code (3 atoms): 6 s on 16 vCPUs (AMD EPYC).", "RPBE single point, with a search for lower electronic states, in the DFT code, 2 runs (96 atoms): 326 to 368 s each on 8 vCPUs (Intel Xeon).", "r²SCAN single point, with a search for lower electronic states, in the DFT code, 3 runs (179 atoms): 811 to 1,051 s each on 16 vCPUs (AMD EPYC).", "r²SCAN single point, with a search for lower electronic states, in the DFT code, 5 runs (179 atoms): 46 to 125 s each on one H100.", "PBEsol single point, with a search for lower electronic states, in the DFT code, 3 runs (179 atoms): 27 to 77 s each on one H200.", "PBEsol single point, with a search for lower electronic states, in the DFT code (179 atoms): 597 s on 16 vCPUs (Intel Xeon).", "RPBE single point, with a search for lower electronic states, in the DFT code, 3 runs (179 atoms): 22 to 77 s each on one H200.", "RPBE single point, with a search for lower electronic states, in the DFT code (179 atoms): 441 s on 16 vCPUs (AMD EPYC).", "r²SCAN relaxation (179 atoms): 1,198 s on 16 vCPUs (AMD EPYC).", "r²SCAN relaxation, 2 runs (179 atoms): 38 to 81 s each on one H200.", "r²SCAN relaxation, 4 runs (179 atoms): 35 to 75 s each on one H100.", "r²SCAN single point, with a search for lower electronic states, in the DFT code (179 atoms): 119 s on one H200."]}